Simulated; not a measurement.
{"formula": "BiPSe4", "space_group": "C2/c", "property": "electric field gradients and quadrupole couplings", "method": {"name": "r²SCAN+rVV10", "program": "dft", "known_error": "In our tests on 74 crystals, 83 quadrupole couplings of various elements lay typically 10% from the measured ones, and within 25% four times in five, though small ones can be far off."}, "notes": ["The gradients are for atoms at rest. Vzz is the tensor's principal value of largest size. A coupling is the size of eQVzz/h, for the isotope's tabulated quadrupole moment Q (Stone, IAEA, INDC(NDS)-0833, 2021, and for Bi arXiv:2503.19488). A site's number counts its element's sites in the structure's order. The gradients are calculated with harder PAW data than usual, which can change the gradients at elements other than Bi by about a tenth.", "Spin–orbit coupling is left out, which can move the gradients at and beside Bi. In our tests it moved some heavy elements' by next to nothing, and Bi's in Bi₂Se₃ by over half.", "The remaining notes are on the crystal's structure and ground state.", "Without spin–orbit coupling, the gap in r²SCAN+rVV10 of a compound of Pb, Bi or Po can be far wider than the real one, as it is in PbTe and Bi₂Te₃.", "With spin–orbit coupling a gap in r²SCAN+rVV10 is usually too narrow, so it needn't be nearer the real one than the gap without."], "values": {"sites": {"Bi": {"Vzz_1e21_V_per_m2": 16.8, "asymmetry": 0.62, "Vzz_axis": "at 77° to its shortest bond (to Se)", "isotope": "209Bi", "quadrupole_coupling_size_MHz": 171, "highest_NQR_line_MHz": 27.7}, "P": {"Vzz_1e21_V_per_m2": -0.36, "asymmetry": 0.31}, "Se1": {"Vzz_1e21_V_per_m2": 41.5, "asymmetry": 0.64}, "Se2": {"Vzz_1e21_V_per_m2": -40.5, "asymmetry": 0.79}}}, "structure": {"cell": {"a": 6.839, "b": 12.096, "c": 9.357, "beta": 109.14}, "sites": [["Bi", "4e", 0, 0.1587, 0.25], ["P", "4e", 0, 0.6085, 0.25], ["Se", "8f", 0.0682, 0.2874, 0.5789], ["Se", "8f", 0.2236, 0.0018, 0.1525]], "relaxed_in": "r²SCAN+rVV10", "starting_structure": "a calculated one from the Alexandria database"}, "ground_state": {"method": "r²SCAN+rVV10", "program": "dft", "energy_above_hull_meV_per_atom": 133, "magnetic_order": "none"}, "notes_on_the_results": {"notes": ["By Löwdin's projections, Bi's p orbital along the axis of Vzz holds 0.75 electrons, and the two across it 0.77 each on average. These counts move charge from anions to cations, so they compare only between sites with like neighbours, and to about 0.03 electron. In our tests an imbalance of under 0.2 electron followed the gradient poorly."]}, "run_times": {"this_property": ["r²SCAN+rVV10 single point with electric field gradients (12 atoms, 120 k-points, 800 eV cutoff): 31 s on 16 vCPUs (AMD EPYC).", "r²SCAN+rVV10 single point (12 atoms, 120 k-points): 18 s on 16 vCPUs (AMD EPYC).", "Together these used 13 vCPU-minutes."]}}